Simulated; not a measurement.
{"formula": "K3Zn2F7", "space_group": "I4/mmm", "property": "point defect", "of": {"defect": "K on Zn's site"}, "method": {"name": "r²SCAN supercell at one k-point, searched from several starting structures in PBEsol, corrected for its size, and set against HSE06's band edges", "program": "VASP 6.6.1, with our DFT code for the band edges and the permittivity, and pydefect 0.10.1 for the correction", "known_error": "This sort of defect wasn't checked systematically, but donors' levels deeper than 0.1 eV were 0.4 eV from measured ones on average, and anion vacancies' 0.6 eV, and localised holes were up to 0.8 eV too deep; formation energies were 0.5 eV off for Schottky and Frenkel pairs, nearly all in halides, and a like calculation of neutral oxygen vacancies was 0.8 eV off."}, "notes": ["Charges from +1 to −1 were calculated, in a supercell of 108 atoms whose images lie 12.1 Å apart. There, at one mean-value k-point, away from Γ, VASP relaxed nine defect structures with PBEsol, and then, with r²SCAN, the best at each charge that the defect held. A relaxation stops, often at its first step in the second functional, once it is predicted to gain under 4 meV more in the first or 8 meV in the second, and that gain is counted. One that runs out of steps may have up to 50 meV left. The size correction (after Kumagai and Oba) uses a static permittivity of 5.9 to 8.2 by axis.", "The remaining notes are on the crystal's structure and ground state.", "The gap of a halide in r²SCAN is typically 25 to 35% too narrow, by our tests."], "caution": "Some of these results are doubtful; see the notes after them.", "structure": {"cell": {"a": 4.05, "c": 21.085}, "sites": [["K", "2a", 0, 0, 0], ["K", "4e", 0, 0, 0.1844], ["Zn", "4e", 0, 0, 0.4035], ["F", "2b", 0, 0, 0.5], ["F", "4e", 0, 0, 0.3083], ["F", "8g", 0, 0.5, 0.0949]], "relaxed_in": "r²SCAN", "starting_structure": "a measured one from the Crystallography Open Database"}, "values": {"host_band_gap_eV": 6.63, "stable_charges": [0, -1], "further_charges_may_be_stable": true, "transition_levels": [{"charges": "0/-1", "above_valence_band_eV": 1.77, "below_conduction_band_eV": 4.86, "kind": "hole localised at the defect"}], "formation_energy_with_fermi_level_at_valence_band_top_eV": {"0": 2.03, "-1": 3.8}, "formation_energy_with_fermi_level_in_mid_gap_eV": 0.49, "growth_for_these_energies": {"favours_the_defect": "most", "chemical_potentials_from_elements_at_0_K_eV": {"K": -4.84, "Zn": -6.09}, "in_equilibrium_with": ["F₂ gas at 1000 K and 1 bar", "solid K₂ZnF₄ from the Materials Project"]}, "opposite_growth": {"chemical_potentials_from_elements_at_0_K_eV": {"K": -1.83, "Zn": 0.0}, "in_equilibrium_with": ["elemental Zn", "solid K₄Zn₃F₁₀ from Alexandria"], "adds_to_formation_energy_eV": 3.08}, "unpaired_electrons": {"0": 1, "-1": 0}, "capture_of_a_carrier": {"charge_before": 0, "captures": "electron", "zero_phonon_line_eV": 4.86, "relaxation_energy_eV": 1.52, "mean_phonon_energy_meV": 64, "huang_rhys_factor": 23.7, "classical_barrier_to_nonradiative_capture_eV": 1.84, "emission_peak_if_radiative_eV": 3.34, "emission_width_at_300_K_eV": 0.8}}, "ground_state": {"method": "r²SCAN", "program": "our DFT code", "energy_above_hull_meV_per_atom": 0, "magnetic_order": "none"}, "notes_on_the_results": {"notes": ["Aligned by the mean electrostatic potential, HSE06's valence-band top lies 1.32 eV below r²SCAN's, and its conduction-band bottom 0.42 eV above r²SCAN's, whose gap is 4.89 eV with the supercell's settings. Unless it is said below, a deep level stays put while those edges move, so its depth changes by that edge's shift.", "At the level (0/−1) the hole is localised on a single Zn (one with 6 F neighbours). Its energy is taken from the orbital that it empties, in the distorted cell with that orbital filled, since r²SCAN would spread it out, and moves with the valence-band top from r²SCAN to HSE06. It isn't known whether the defect can turn positive, since no starting structure put a second hole into the first one's distortion.", "At a charge of −1, it has 6 F at 2.31 to 2.42 Å, where Zn had 6 F at 2.01 to 2.04 Å. At a charge of 0 the defect has the localised hole. 56% of its orbital is on one Zn, with 36% in all on four F nearby. The Zn's 6 bonds to F, of 1.86 to 2.09 Å, shorten by between 0.03 and 0.20 Å.", "At a charge of 0 the defect can capture an electron from the conduction-band bottom, which frees 4.86 eV. The atoms then move, by 2.6 amu^½ Å in mass-weighted distance, and give 1.52 eV to phonons, so the emission peaks at 3.34 eV. Of that relaxation, 0.53 eV is the correction for the cell's size, mostly for the ions' polarisation beyond it. The motion and its forces are only those within the cell. By the forces that set off that motion, the phonons' mean energy is 64 meV, and so the Huang–Rhys factor is 24. That makes the band 0.73 eV wide at half its height in the cold, and 0.80 eV at 300 K. The two states' parabolas cross 1.8 eV up, which is the classical barrier to capture without light. Any error in HSE06's gap passes into these energies. Stiff modes rule the phonons' mean energy, so the Huang–Rhys factor is a lower bound. In our tests in GaN, this method's emission peaks were 0.15 to 0.9 eV too low.", "By this method a hole also traps itself in the perfect crystal, by 0.93 eV, so no more than the rest of its depth binds it to the defect.", "F₂ is taken as no richer than at 1000 K and 1 bar, and all else is at 0 K. With the Fermi level less than 2.82 eV below the conduction-band bottom its energy is below zero, so it would form until it had pushed the Fermi level back.", "Only the nearest neighbours are listed, so longer bonds may be left out. HSE06 often makes so wide a gap too narrow, by a few tenths of an eV or, in the widest, by over 2 eV, so levels may lie further from one edge or both than is given, and one just inside the true gap may be missed. The edges' error also passes into the formation energies of charged states, and of those with a shallow or localised carrier."]}, "run_times": {"this_property": ["Our DFT code, r²SCAN single point (12 atoms, 64 k-points): 5 s on 4 vCPUs (Intel Xeon 6975P-C).", "Our DFT code, HSE06 single point with band energies (12 atoms, 49 k-points, bands at 2 k-points): 28 s on 16 vCPUs (AMD EPYC).", "Our DFT code, r²SCAN single point with band energies (12 atoms, 147 k-points, bands at 4 k-points): 5 s on 4 vCPUs (Intel Xeon 6975P-C).", "Our DFT code, r²SCAN DFPT Γ-point phonons, permittivity and Born charges with their ground state (12 atoms, 64 k-points, further k-points of its own for the field's response): 53 s on 4 vCPUs (Intel Xeon 6975P-C).", "pydefect, finite-size charge corrections, 16 runs: 2 to 4 s each on 4 vCPUs, summing to 47 s.", "Its runs, timed or not, include those on the perfect crystal, and any on an element, but not those behind its hull of competing phases."]}}